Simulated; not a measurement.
{"formula": "La2GeSi2", "space_group": "Cmcm", "property": "band gap", "method": {"name": "HSE06, without phonons or spin–orbit coupling", "program": "dft", "known_error": "In our tests HSE06 closed several narrow gaps, of up to 0.3 eV, and an optical one of 0.75 eV. A zero can also be false where the real crystal has a lower symmetry."}, "caution": "The crystal's structure or ground state is in some doubt; see the notes after the results.", "values": {"band_gap_eV": 0.0, "sizes_of_the_largest_moments_within_atomic_spheres_μB": {"La": 0.12}}, "structure": {"cell": {"a": 4.283, "b": 25.062, "c": 4.451}, "sites": [["La", "4c", 0, 0.0698, 0.25], ["La", "4c", 0, 0.7019, 0.25], ["Ge", "4c", 0, 0.8308, 0.25], ["Si", "4c", 0, 0.3857, 0.25], ["Si", "4c", 0, 0.479, 0.25]], "relaxed_in": "r²SCAN", "starting_structure": "a calculated one, made by putting other elements into a structure from the Materials Project or the Crystallography Open Database and relaxing it with the learned potential PET-OMat"}, "ground_state": {"method": "r²SCAN", "program": "dft", "energy_above_hull_meV_per_atom": 16, "band_gap_eV": 0.0, "magnetic_order": "ferromagnetic", "kind_of_order_is_decided_in_this_method": false}, "notes_on_the_results": {"notes": ["Neither spin has a gap at the Fermi level in HSE06.", "The remaining notes are on the crystal's structure and ground state.", "The magnetic order is undecided, since a rougher run with opposed spins, which are slight within the atomic spheres, ended near or below parallel spins and wasn't followed up. DFT often gives a metal weak moments that the real one lacks, so this one's may not be real."]}, "run_times": {"this_property": ["HSE06 single point with band energies (10 atoms, 100 k-points, bands at 10 k-points, spin-polarised): 10 min on 16 vCPUs (AMD EPYC)."]}}